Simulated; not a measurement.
{"property": "formation energy and charge levels of a defect in a 2D semiconductor or insulator", "host": "monolayer PdSe₂ (pentagonal)", "formula": "PdSe2", "defect": "an adatom of Ru", "symbol": "Ru_ad", "series": ["Adatoms on monolayer PdSe₂, with what is put in changing", "Monolayers with Ru as an adatom, with the host changing"], "method": "Plane-wave PAW DFT in our DFT code, on a free-standing monolayer that repeats only in its plane, with no symmetry and no vibrations. r²SCAN+rVV10 made 155 rough relaxations in a cell of 48 sites at one k-point, from different sites, remade bonds, random moves and net spins, and from the lowest neutral shapes among 120 relaxations in a learned potential. The search had no starts from the learned potential PET-MAD. In 3,051 other cases its starts gave a neutral form over 0.1 eV (4% of a typical gap) below the other first starts' in 1.0%, and such a form of another defect in 2.4%. That test covered only neutral states. r²SCAN+rVV10 relaxed the lowest few at each charge in the main cell of 72 sites at Γ, and HSE06, which has no dispersion here, relaxed the lowest few of those, and each charge's shape at the next. r²SCAN+rVV10 also tried HSE06's lowest. rev-vdW-DF2 relaxed only r²SCAN+rVV10's lowest, or failing that HSE06's. Each of these three functionals has its own lattice, which is held. Forces were brought under 0.025 eV/Å. The charges from −2 to +2 were tried. The screened hybrid is a single point on HSE06's structure. It is r²SCAN with a share of exact exchange that follows the sheet's calculated screening, from 7% at short range to 100% at long range. Spin–orbit coupling is only in the values that name it, which are single points with any moment along the normal. Each listed charge's lowest state in the main cell was tested by our DFT code's search for lower electronic states. A charged cell is corrected to a lone defect by our own form of the dielectric-slab correction (after Komsa and others, Phys. Rev. X 4, 031044), with r²SCAN+rVV10's static polarisabilities and the far atoms' potentials.", "lab_check_and_known_error": "This kind missed its lab check for levels, sites and ionisation energies, and passed it for the type of doping. The levels were measured by tunnelling in Mo and W dichalcogenides on substrates, while these sheets are free, and are themselves uncertain by 0.1 to 0.35 eV. With spin–orbit shifts added, HSE06's one-electron levels missed 21 measured depths by 0.30 eV on average (14% of the gap, against a mark of 10%), mostly by being shallower, and ordered 87% of clearly different pairs rightly. Its charge transition levels missed 12 by 0.29 eV (15%), the screened hybrid's by 0.27 (14%), and both ordered only 55% rightly. HSE06 had the measured type of doping in 24 of 26 cases, and the site, shape or spin in 10 of 14, some of them measured on thicker crystals, and two hosts' ionisation energies missed by 3% on average. Before doubtful measurements were set aside those were 25 of 29, 10 of 15 and, for three hosts, 6%. No formation energy was checked against a measurement. In r²SCAN+rVV10, and mostly in Mo and W dichalcogenides, a cell about twice as large moved formation energies and levels by 0.02 eV on average (under 1% of the mean energy or gap), though a shallow carrier's can move by 0.2. In that functional VASP repeated 49 formation energies to 0.02 eV on average (0.7% of their mean size), and 99 levels to under 0.01 eV (0.3% of the gap). In 59 cases from across this kind, a search with three times the starts found an HSE06 state that was over 0.1 eV lower (4% of a typical gap) at 10 of 195 charges, by up to 0.85 eV, though at none in a Mo or W dichalcogenide.", "definitions": "A defect counts as named while its guests stay near their sites and no other atom leaves its own by most of a bond. Other defects of the same atoms, such as swaps, weren't searched in full. Charge transition levels are thermodynamic, between the lowest shapes and spins found at each charge, and include the weakly screened energy of charging a sheet in vacuum. Of the band gaps, only the screened hybrid's and G₀W₀'s have that energy too, so a level just beyond another method's edge (a negative depth) can be inside a free sheet's gap. The screened hybrid's depths can be a few tenths of an eV too large, as its gap is mostly wider than G₀W₀'s and lacks spin–orbit coupling. A substrate or a dielectric would narrow the gap, and make donors and acceptors shallower. A carrier spreads over the cell if its mean weight on the outer half of the atoms is over 60% of that on all. A charge that is only such a carrier isn't counted, and a method that doesn't hold a charge has no value for its levels. A defect that is positive at mid-gap acts as a donor, and one that is negative as an acceptor, while a neutral one may still be a deep trap. There two charges are given where a level lies within 0.1 eV, and a neutral defect's spread carrier counts as given up. The screening length is 2π times the in-plane polarisability. One-electron levels are Kohn–Sham eigenvalues above that method's valence band, aligned by the far atoms with no charge correction. They're among the ten bands on either side of the last filled one, less those that spread over the cell. Without spin or spin–orbit coupling each holds two electrons. HSE06's solid reservoirs have r²SCAN+rVV10's cells, which are scaled to its own minimum unless they hold layers, chains or molecules. In a limit that is rich in one of the host's elements, the monolayer sets the other's, and no further compound is considered. A method in which the monolayer is unstable against its elements has no such limits. Heights count from the bent sheet, and nearest atoms are in Å from the defect's middle, with z along the normal. Moments are Hirshfeld's. A small v is a vacancy.", "notes": ["HSE06 suits metals poorly, so its formation energies that rest on metallic Pd are less sure, though the levels don't rest on that. In HSE06, r²SCAN+rVV10 and rev-vdW-DF2 that metal has a cohesion of about 3.0, 4.4 and 4.0 eV an atom.", "HSE06 suits metals poorly, so its formation energies that rest on metallic Ru are less sure, though the levels don't rest on that. In HSE06, r²SCAN+rVV10 and rev-vdW-DF2 that metal has a cohesion of about 5.3, 6.7 and 7.2 eV an atom.", "Ru_ad(+1) is counted, in r²SCAN+rVV10 and the runs that start from it, with a net spin of 1 μB and another shape. There: One Se lies 1.27 Å outwards and 1.00 Å sideways from a site of Se, with 1 Ru at 2.21 Å and 1 Pd at 2.49 Å. From it, that site's other neighbours are 1 Pd at 3.97 Å and 1 Se at 3.97 Å. One Ru lies 0.35 Å inwards and 0.82 Å sideways from a site of Se, with 3 Se at 2.21, 2.30 and 2.54 Å and 4 Pd at 2.48, 2.84, 2.95 and 3.27 Å. The sheet bends by 0.3 Å across the cell.", "Ru_ad(+1) bends or strains the whole cell, so its energy depends on the cell's size.", "Ru_ad(0) is counted, in r²SCAN+rVV10 and the runs that start from it, with a net spin of 0 μB and another shape. There: One Se lies 1.31 Å outwards and 1.01 Å sideways from a site of Se, with 1 Ru at 2.20 Å and 1 Pd at 2.51 Å. From it, that site's other neighbours are 1 Se at 3.98 Å and 1 Pd at 4.06 Å. One Ru lies 0.31 Å inwards and 0.80 Å sideways from a site of Se, with 3 Se at 2.20, 2.31 and 2.49 Å and 4 Pd at 2.55, 2.87, 2.92 and 3.26 Å. The sheet bends by 0.3 Å across the cell.", "Ru_ad(-1) has another spin within 0.05 eV in HSE06, so its spin is undecided.", "At the charge +2, HSE06 didn't hold a further hole at the defect.", "In HSE06 the level to the charge -2 lies well inside the conduction band, and isn't listed.", "In HSE06 the charge +1 is stable over less than 0.15 eV, which is within the method's error."], "host_values": {"lattice_constants_Å": {"HSE06": [5.681, 5.846], "r²SCAN+rVV10": [5.642, 5.846], "rev-vdW-DF2": [5.678, 5.882]}, "bonds_in_HSE06_Å": {"Se–Se": [2.37], "Pd–Se": [2.43, 2.44]}, "band_gap_eV": {"HSE06": 2.21, "screened hybrid": 2.8, "r²SCAN+rVV10": 1.61, "rev-vdW-DF2": 1.39, "r²SCAN+rVV10 with spin–orbit coupling": 1.6, "G₀W₀ from r²SCAN, on HSE06's structure": 2.54}, "valence_band_from_the_vacuum_eV": {"HSE06": -5.97, "screened hybrid": -6.3, "r²SCAN+rVV10": -5.61, "rev-vdW-DF2": -5.6, "r²SCAN+rVV10 with spin–orbit coupling": -5.61}, "static_screening_length_in_r²SCAN+rVV10_Å": 28.5, "formation_energy_eV_per_formula_unit": {"HSE06": -1.3, "r²SCAN+rVV10": -0.51, "rev-vdW-DF2": -0.38}}, "states": [{"charge": 1, "method": "HSE06", "net_spin_μB": 3, "structure": "One Se lies 0.96 Å outwards and 0.52 Å sideways from a site of Se, with 1 Ru at 2.36 Å and 2 Pd at 2.48 and 2.50 Å. One Se lies 0.96 Å outwards and 0.52 Å sideways from a site of Se, with 1 Ru at 2.36 Å and 2 Pd at 2.48 and 2.50 Å. One Ru lies 0.75 Å inwards and 0.91 Å sideways from a site of Se, with 4 Se at 2.36 (×2), 2.84 and 3.06 Å and 4 Pd at 2.82, 2.88, 2.93 and 3.03 Å. Those two sites are 2.38 Å apart. The sheet bends by 0.5 Å across the cell.", "largest_moments_μB": ["Ru 2.31", "Se 0.11", "Se 0.10", "Pd 0.08", "Pd 0.06", "Pd 0.06"], "Bader_charges_e": ["Se -0.24", "Se -0.24", "Ru +0.65"], "charge_correction_eV": 0.67, "nearest_atoms": ["Se -0.99 -1.06 1.87", "Se 1.03 1.01 -1.86", "Ru -0.04 0.05 0.01", "Pd -0.15 -2.94 0.50", "Pd 2.82 0.08 -0.38", "Pd 0.20 2.92 -0.51", "Pd -2.82 -0.15 0.42", "Se -1.88 2.11 0.68", "Se 1.95 -2.18 -0.66", "Se -2.32 -3.80 1.21", "Se 2.38 3.75 -1.21", "Se 3.46 2.31 0.33", "Se -3.44 -2.37 -0.31"], "next_states_found": [{"higher_by_eV": {"HSE06": 0.07}, "net_spin_μB": 1, "structure": "One Se lies 1.03 Å outwards and 0.57 Å sideways from a site of Se, with 1 Ru at 2.31 Å and 2 Pd at 2.41 and 2.50 Å. From it, that site's other neighbours are 1 Se at 4.47 Å. One Ru lies 0.49 Å inwards and 1.00 Å sideways from a site of Se, with 3 Se at 2.31 (×2) and 2.45 Å and 4 Pd at 2.65, 2.76, 3.07 and 3.37 Å. The sheet bends by 0.7 Å across the cell."}, {"higher_by_eV": {"HSE06": 0.2}, "net_spin_μB": 1, "structure": "One Se lies 1.34 Å outwards and 0.87 Å sideways from a site of Se, with 1 Ru at 2.19 Å and 1 Pd at 2.48 Å. From it, that site's other neighbours are 1 Pd at 3.89 Å and 1 Se at 3.99 Å. One Ru lies 0.32 Å inwards and 0.76 Å sideways from a site of Se, with 3 Se at 2.19, 2.30 and 2.66 Å and 4 Pd at 2.46, 2.89, 2.91 and 3.40 Å. The sheet bends by 0.2 Å across the cell."}]}, {"charge": 0, "method": "HSE06", "net_spin_μB": 2, "structure": "One Se lies 0.93 Å outwards and 0.54 Å sideways from a site of Se, with 1 Ru at 2.35 Å and 2 Pd at 2.46 and 2.49 Å. One Se lies 0.93 Å outwards and 0.53 Å sideways from a site of Se, with 1 Ru at 2.35 Å and 2 Pd at 2.46 and 2.49 Å. One Ru lies 0.75 Å inwards and 0.91 Å sideways from a site of Se, with 4 Se at 2.35 (×2), 2.78 and 2.94 Å and 4 Pd at 2.84, 2.88, 2.96 and 3.04 Å. Those two sites are 2.37 Å apart. The sheet bends by 0.6 Å across the cell.", "largest_moments_μB": ["Ru 1.81", "Se 0.07", "Se 0.06"], "Bader_charges_e": ["Se -0.25", "Se -0.24", "Ru +0.52"], "nearest_atoms": ["Se -1.05 -1.02 1.86", "Se 1.06 0.99 -1.83", "Ru -0.02 0.03 0.02", "Pd -0.17 -2.94 0.59", "Pd 0.21 2.93 -0.59", "Pd 2.83 0.10 -0.32", "Pd -2.83 -0.14 0.37", "Se -1.82 2.06 0.62", "Se 1.89 -2.12 -0.58", "Se -2.35 -3.80 1.26", "Se 2.40 3.76 -1.26", "Se -3.44 -2.38 -0.29", "Se 3.46 2.35 0.32"], "next_states_found": [{"higher_by_eV": {"HSE06": 0.18}, "net_spin_μB": 0, "structure": "One Se lies 1.36 Å outwards and 0.81 Å sideways from a site of Se, with 1 Ru at 2.18 Å and 1 Pd at 2.51 Å. From it, that site's other neighbours are 1 Pd at 3.93 Å and 1 Se at 4.01 Å. One Ru lies 0.32 Å inwards and 0.78 Å sideways from a site of Se, with 3 Se at 2.18, 2.30 and 2.54 Å and 4 Pd at 2.54, 2.89, 2.94 and 3.37 Å. The sheet bends by 0.3 Å across the cell."}, {"higher_by_eV": {"HSE06": 0.21}, "net_spin_μB": 2, "structure": "One Se lies 1.45 Å outwards and 0.79 Å sideways from a site of Se, with 1 Ru at 2.24 Å and 1 Pd at 2.51 Å. From it, that site's other neighbours are 1 Pd at 3.84 Å and 1 Se at 4.11 Å. One Ru lies 0.19 Å inwards and 0.80 Å sideways from a site of Se, with 3 Se at 2.24, 2.33 and 2.61 Å and 3 Pd at 2.47, 2.96 and 3.08 Å. The sheet bends by 0.2 Å across the cell."}]}, {"charge": -1, "method": "HSE06", "net_spin_μB": 1, "structure": "One Se lies 1.43 Å outwards and 0.88 Å sideways from a site of Se, with 1 Ru at 2.25 Å and 1 Pd at 2.44 Å. From it, that site's other neighbours are 1 Pd at 3.88 Å and 1 Se at 3.88 Å. One Ru lies 0.21 Å outwards and 1.05 Å sideways from a site of Se, with 3 Se at 2.25, 2.29 and 2.43 Å and 2 Pd at 2.55 and 2.87 Å. The sheet bends by 0.4 Å across the cell.", "largest_moments_μB": ["Ru 0.84", "Se 0.08"], "Bader_charges_e": ["Se -0.35", "Ru +0.34"], "charge_correction_eV": 0.68, "nearest_atoms": ["Se -0.22 -0.89 2.46", "Ru 0.22 0.89 1.16", "Se -1.09 1.18 -0.71", "Se 1.80 2.73 1.06", "Pd -0.39 -2.53 0.66", "Pd 2.60 0.63 0.28", "Pd -0.40 3.43 -0.02", "Se 3.01 -1.71 -0.31", "Se -2.50 -1.73 -0.29", "Se 1.91 -3.17 1.22", "Pd -3.22 0.54 0.25"], "next_states_found": [{"higher_by_eV": {"HSE06": 0.05}, "net_spin_μB": 3, "structure": "One Se lies 1.00 Å outwards and 0.55 Å sideways from a site of Se, with 1 Ru at 2.37 Å and 2 Pd at 2.49 and 2.56 Å. One Se lies 0.93 Å outwards and 0.49 Å sideways from a site of Se, with 1 Ru at 2.38 Å and 2 Pd at 2.51 Å. One Ru lies 0.59 Å inwards and 1.03 Å sideways from a site of Se, with 4 Se at 2.38 (×2), 2.56 and 3.10 Å and 4 Pd at 2.82, 2.90, 2.93 and 3.15 Å. Those two sites are 2.38 Å apart. The sheet bends by 0.6 Å across the cell."}, {"higher_by_eV": {"HSE06": 0.13}, "net_spin_μB": 3, "structure": "One Se lies 1.51 Å outwards and 0.53 Å sideways from a site of Se, with 1 Ru at 2.30 Å and 1 Pd at 2.49 Å. From it, that site's other neighbours are 1 Pd at 3.42 Å and 1 Se at 4.62 Å. One Ru lies 0.26 Å inwards and 0.78 Å sideways from a site of Se, with 3 Se at 2.30, 2.41 and 2.65 Å and 4 Pd at 2.58, 3.02, 3.04 and 3.14 Å. The sheet bends by 0.4 Å across the cell."}]}], "lowest_neutral_shapes_of_the_search": [{"method": "r²SCAN+rVV10, roughly, in the small cell", "above_the_lowest_eV": 0.0, "net_spin_μB": 0, "structure": "One Se lies 1.32 Å outwards and 0.99 Å sideways from a site of Se, with 1 Ru at 2.20 Å and 1 Pd at 2.51 Å. From it, that site's other neighbours are 1 Se at 3.98 Å and 1 Pd at 4.05 Å. One Ru lies 0.31 Å inwards and 0.79 Å sideways from a site of Se, with 3 Se at 2.20, 2.31 and 2.50 Å and 4 Pd at 2.55, 2.87, 2.91 and 3.27 Å. The sheet bends by 0.2 Å across the cell."}, {"method": "r²SCAN+rVV10, roughly, in the small cell", "above_the_lowest_eV": 0.29, "net_spin_μB": 2, "structure": "One Se lies 0.96 Å outwards and 0.53 Å sideways from a site of Se, with 1 Ru at 2.36 Å and 2 Pd at 2.48 and 2.52 Å. One Se lies 0.94 Å outwards and 0.48 Å sideways from a site of Se, with 1 Ru at 2.35 Å and 2 Pd at 2.46 and 2.52 Å. One Ru lies 0.85 Å inwards and 0.86 Å sideways from a site of Se, with 3 Se at 2.35 (×2) and 2.54 Å and 4 Pd at 2.75, 2.86, 2.89 and 3.15 Å. Those two sites are 2.38 Å apart. The sheet bends by 0.5 Å across the cell."}, {"method": "r²SCAN+rVV10, roughly, in the small cell", "above_the_lowest_eV": 0.3, "net_spin_μB": 0, "structure": "One Ru lies 0.11 Å beyond the sheet's outer plane of atoms, in a hollow, with 3 Se at 2.27 (×2) and 2.35 Å and 3 Pd at 2.73 (×2) and 3.03 Å. Of the host's atoms, these have drawn apart: Se–Se from 2.39 to 3.92 Å. The sheet bends by 0.6 Å across the cell."}, {"method": "r²SCAN+rVV10, roughly, in the small cell", "above_the_lowest_eV": 0.31, "net_spin_μB": 2, "structure": "One Ru lies 0.40 Å beyond the sheet's outer plane of atoms, in a hollow, with 3 Se at 2.29, 2.31 and 2.38 Å and 3 Pd at 2.71, 2.84 and 3.27 Å. Of the host's atoms, these have drawn apart: Se–Se from 2.39 to 3.67 Å. The sheet bends by 0.5 Å across the cell."}], "run_times": ["r²SCAN+rVV10 single point in our DFT code (48 atoms): 26 s on 4 vCPUs (AMD EPYC).", "r²SCAN+rVV10 rough relaxations of the search, up to eight in turn, in our DFT code, 28 runs (49 atoms): 182 to 6,792 s each on 4 vCPUs (AMD EPYC 9755).", "relaxations with a learned potential, and not DFT (49 atoms): 13 s on one shared H100.", "r²SCAN+rVV10 single point in our DFT code, 6 runs (72 to 73 atoms): 30 to 220 s each on 16 vCPUs (AMD EPYC, AMD EPYC 9755, Intel Xeon Platinum 8488C).", "r²SCAN+rVV10 relaxation in our DFT code, 28 runs (73 atoms): 130 to 790 s each on 16 vCPUs (AMD EPYC 9755, Intel Xeon 6975P-C).", "HSE06 single point in our DFT code (72 atoms): 16 s on one H200.", "HSE06 relaxation in our DFT code, 21 runs (73 atoms): 14 to 43 s each on one H100.", "HSE06 search for a lower electronic state in our DFT code, 8 runs (73 atoms): 34 to 61 s each on one H100.", "r²SCAN+rVV10 search for a lower electronic state in our DFT code, 6 runs (73 atoms): 403 to 1,721 s each on 16 vCPUs (AMD EPYC 9755, Intel Xeon Platinum 8488C).", "screened hybrid single point in our DFT code (72 atoms): 26 s on one H200.", "screened hybrid single point with a search for a lower electronic state in our DFT code, 4 runs (73 atoms): 85 to 96 s each on one H100.", "rev-vdW-DF2 single point in our DFT code (72 atoms): 23 s on 16 vCPUs (AMD EPYC).", "rev-vdW-DF2 relaxation with a search for a lower electronic state in our DFT code, 4 runs (73 atoms): 104 to 398 s each on 16 vCPUs (AMD EPYC 9755).", "r²SCAN+rVV10 spin–orbit single point in our DFT code (72 atoms): 11 s on one H200.", "r²SCAN+rVV10 spin–orbit single point with a search for a lower electronic state in our DFT code, 4 runs (73 atoms): 20 to 31 s each on one H100."]}